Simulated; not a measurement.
{"formula": "LaRhPdSn", "space_group": "P-6m2", "property": "band gap", "method": {"name": "HSE06, without phonons or spin–orbit coupling", "program": "dft", "known_error": "In our tests HSE06 closed several narrow gaps, of up to 0.3 eV, and an optical one of 0.75 eV. A zero can also be false where the real crystal has a lower symmetry."}, "structure": {"cell": {"a": 4.581, "c": 9.542}, "sites": [["La", "1a", 0, 0, 0], ["La", "1d", "1/3", "2/3", 0.5], ["Rh", "2g", 0, 0, 0.3139], ["Pd", "2h", "1/3", "2/3", 0.1724], ["Sn", "2i", "2/3", "1/3", 0.2583]], "relaxed_in": "r²SCAN", "starting_structure": "a calculated one from the Open Quantum Materials Database"}, "values": {"band_gap_eV": 0.0, "band_gap_with_spin_orbit_eV": null}, "ground_state": {"method": "r²SCAN", "program": "dft", "energy_above_hull_meV_per_atom": 43, "band_gap_eV": 0.0, "band_gap_with_spin_orbit_eV": 0.0, "magnetic_order": "none"}, "notes_on_the_results": {"notes": ["HSE06 with spin–orbit coupling wasn't run, since so plain a metal would have no gap with it either."]}, "run_times": {"this_property": ["HSE06 single point with band energies (8 atoms, 108 k-points, bands at 4 k-points): 30 s on 16 vCPUs (AMD EPYC)."]}}